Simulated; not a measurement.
{"material": "amorphous Hf₃₃Al₂₉La₂₅Zr₁₃ oxide", "nominal_atomic_percent": {"Al": 10.62, "Hf": 12.09, "La": 9.16, "O": 63.37, "Zr": 4.76}, "how_its_cells_were_made": "The learned potential PET-MAD-S 1.6 cooled 6 melts of about 101 atoms (starting temperature 4300 to 4500 K) at 95 to 99 K/ps, with its pressure corrected to DFT's, to 45% of their starting temperature, and then to 300 K in a few ps. VASP, in r²SCAN+rVV10 without spin, then relaxed each glass's atoms and volume at 0 K. Springs kept the hot anions from pairing. So fast a quench leaves more disorder than a real glass has, and the composition may really crystallise or unmix.", "cell": "Number 1 of 6. One cell's values scatter about the glass's.", "atoms_in_the_cell": {"Al": 11, "Hf": 12, "La": 9, "O": 64, "Zr": 5}, "structure": {"method": "A learned potential's quench, last relaxed in r²SCAN+rVV10 by our DFT code.", "cubic_cell_side_angstrom": 11.009, "positions_angstrom": {"Al": [[1.53, 0.32, 7.01], [0.21, 0.76, 1.53], [2.87, 6.85, 9.31], [0.79, 3.32, 1.83], [8.77, 3.17, 8.14], [10.76, 9.04, 5.52], [2.68, 2.21, 4.58], [9.56, 9.8, 2.89], [7.19, 0.95, 8.83], [1.73, 7.02, 3.56], [7.94, 7.79, 4.48]], "Hf": [[1.33, 5.89, 0.42], [2.52, 8.12, 6.44], [4.02, 5.15, 4.93], [5.19, 10.58, 7.18], [9.37, 10.29, 7.69], [0.1, 1.47, 9.56], [8.59, 9.9, 0.18], [5.62, 7.74, 10.59], [8.11, 2.03, 2.13], [9.86, 5.19, 5.6], [3.4, 1.43, 9.15], [5.17, 8.06, 3.09]], "La": [[2.38, 10.43, 3.45], [5.73, 4.24, 9.35], [10.35, 1.8, 4.76], [1.22, 9.42, 10.47], [5.95, 6.96, 7.0], [4.03, 2.9, 1.79], [1.64, 4.23, 7.45], [6.57, 3.03, 5.55], [9.34, 6.95, 8.65]], "O": [[7.29, 0.35, 10.51], [4.2, 1.34, 0.07], [3.35, 3.39, 5.64], [7.26, 10.48, 7.71], [9.43, 8.75, 4.26], [10.39, 3.37, 9.1], [7.7, 1.33, 4.16], [1.68, 10.68, 1.4], [5.35, 0.73, 8.85], [4.57, 6.49, 9.22], [8.18, 5.58, 0.88], [8.26, 4.7, 9.06], [9.63, 8.67, 1.5], [5.59, 4.79, 6.66], [5.36, 6.69, 4.53], [10.95, 10.8, 3.17], [1.9, 0.48, 10.0], [3.99, 1.23, 3.76], [9.09, 1.27, 8.56], [6.62, 9.13, 4.26], [0.61, 2.24, 0.42], [8.07, 6.7, 5.88], [5.31, 6.9, 1.48], [5.69, 4.25, 0.75], [3.72, 3.33, 8.88], [2.21, 4.28, 1.16], [0.82, 7.11, 2.05], [10.0, 10.79, 5.86], [9.36, 9.2, 9.51], [2.55, 5.52, 3.74], [5.62, 0.7, 5.69], [3.27, 0.15, 7.49], [1.74, 2.45, 3.08], [0.28, 3.84, 5.4], [8.36, 2.75, 0.29], [3.18, 8.19, 3.63], [1.81, 5.48, 9.46], [0.93, 7.67, 5.0], [4.88, 10.0, 2.36], [10.18, 2.1, 2.4], [10.7, 4.67, 1.43], [5.23, 4.14, 3.57], [8.39, 10.87, 2.12], [6.98, 7.39, 9.16], [6.14, 1.29, 1.97], [4.6, 9.38, 10.26], [3.14, 6.21, 6.51], [7.64, 6.97, 2.95], [4.44, 8.82, 6.54], [7.81, 3.77, 3.11], [10.76, 5.78, 7.2], [9.94, 8.5, 6.99], [6.82, 9.03, 0.6], [2.13, 8.14, 8.35], [10.0, 5.97, 3.8], [1.58, 1.15, 5.41], [10.45, 6.41, 10.71], [1.46, 1.94, 8.01], [2.56, 7.45, 10.96], [1.41, 9.78, 6.01], [10.33, 0.09, 0.09], [8.81, 3.53, 6.36], [0.27, 10.76, 8.27], [7.03, 2.57, 8.11]], "Zr": [[5.47, 10.84, 0.4], [9.66, 6.61, 1.99], [6.6, 5.19, 2.26], [6.06, 0.17, 3.74], [9.4, 4.3, 10.8]]}}, "density": {"method": "The volume that VASP's r²SCAN+rVV10 gave after the learned potential's quench.", "known_error": "It was 4% from the measured density (root mean square) in 45 oxide glasses and dense films.", "g_per_cm3": 6.43}, "thermal_conductivity": {"method": "Calculated by the harmonic theory of Allen and Feldman, in r²SCAN+rVV10 without spin, by our plane-wave PAW DFT code. That relaxed the cell's atoms again at its volume, to 0.003 eV/Å, and found its force constants by perturbation theory, at 500 eV and Γ. They were interpolated to 4×4×4 wavevectors, with the long-ranged forces of the Born charges. A mode's diffusivity sums its couplings to the others by the heat flux, and we gave that sum's delta function a Gaussian's standard deviation of 1.1 meV, which is four spacings of the lower half of the modes. The modes have Bose–Einstein statistics, and the structure is frozen at every temperature. Anharmonicity, the long free paths of sound waves, any electrons' heat and a film's interfaces are left out.", "known_error": "It usually reads low, and it failed its check on films. For about 55 bulk oxide glasses at room temperature, it gave a median 0.8 of the measured value, and 0.65 to 1.1 for eight in ten. About a quarter of those were measured as diffusivities, which we multiplied by our own heat capacities. For 19 oxide and nitride films the median was 0.8 too, but that range was 0.5 to 1.6, and it predicted the changes between one laboratory's films no better than assuming none. In–Zn and In–Ga–Zn oxides read 0.45 to 0.75, and no oxide of Hf or Zr could be checked. Other temperatures are nearly unchecked, and the cold values can be much lower still, as Si₃N₄'s was at 100 K.", "at_300_k_w_per_m_k": 0.776, "along_x_y_and_z_at_300_k_w_per_m_k": [0.727, 0.837, 0.763], "by_temperature_w_per_m_k": {"100 K": 0.38, "150 K": 0.528, "200 K": 0.638, "250 K": 0.718, "300 K": 0.776, "400 K": 0.848, "500 K": 0.888, "600 K": 0.912}}, "dielectric_response": {"method": "Perturbation theory in r²SCAN+rVV10 by our DFT code, on a shifted 2×2×2 mesh, with the ions' part from the harmonic modes at Γ. One soft mode can dominate that part in a cell.", "known_error": "These weren't themselves checked against measurements. In 356 oxide cells both constants were a median 2% above those of a method in VASP, whose static constant erred by about 25% against measured oxides. That one was 1.6 to 1.8 times too high for five of nine films with much La or Zr, and only 0.4 to 0.6 of the four highest measured constants, those of Nb₂O₅, SrTa₂O₆, LaLuO₃ and a bismuth borate.", "electronic_dielectric_constant": 3.91, "static_dielectric_constant": 18.7, "mean_born_charges_e": {"Al": 2.88, "Hf": 4.69, "La": 4.21, "O": -2.35, "Zr": 4.86}}, "run_times": ["r²SCAN+rVV10 relaxation, perturbation theory with a field and Allen–Feldman sums in our DFT code (101 atoms): 574 s on 16 vCPUs (AMD EPYC)."]}